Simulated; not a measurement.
{"formula": "RhSi3P2", "space_group": "P1", "property": "Pockels effect", "method": {"name": "r²SCAN perturbation theory for χ⁽²⁾, the Raman tensors, the Born charges and the vibrations at Γ, in a clamped cell at 0 K and at low optical frequency", "program": "The DFT code, with our own scripts for combining those by Veithen, Gonze and Ghosez's formula", "known_error": "In our tests on three crystals whose gaps in r²SCAN are under 1.5 eV, CdSe's r was 0.9 times the measured one, GaAs's 1.4 times, and CuCl's had the wrong sign."}, "notes": ["r is in Voigt's notation, with x along a and y in the plane of a and b. Symmetry gives the entries that aren't listed, and all change sign in the inverted crystal.", "Each largest value is over all polarisations of the light and directions of the field. The field's sense, which isn't given, is the one that makes r positive, and its parts' signs follow that.", "A field E changes the refractive index n by −n³rE/2.", "The electrons' and the ions' parts are given for the six largest entries only."], "values": {"largest_r_pm_per_V": 2.79, "largest_n3r_pm_per_V": 210, "largest_n3r_over_the_permittivity_along_the_field_pm_per_V": 9.94, "of_the_largest_r": {"light_polarised": "at θ = 20° from z and φ = −28° from x", "field": "at θ = 15° from z and φ = −31° from x", "electrons_part_pm_per_V": 2.72, "ions_part_pm_per_V": 0.07, "clamped_permittivity_along_the_field": 21.1, "vibrations_that_give_most": [{"frequency_cm-1": 192, "part_pm_per_V": -0.3, "kinetic_energy": "76% on Rh and 17% on Si"}, {"frequency_cm-1": 206, "part_pm_per_V": 0.28, "kinetic_energy": "37% on Rh, 35% on Si and 28% on P"}]}, "r_pm_per_V": {"r33": 2.2, "r53": 1.02, "r31": 0.85, "r12": 0.68, "r32": -0.66, "r43": -0.61, "r61": 0.49, "r22": -0.37, "r11": -0.33, "r42": -0.28, "r23": -0.25, "r21": 0.2, "r52": 0.15, "r62": 0.11, "r51": -0.09, "r63": 0.08, "r41": 0.03, "r13": 0.03}, "electrons_parts_pm_per_V": {"r33": 2.17, "r53": 0.91, "r31": 0.92, "r12": 0.56, "r32": -0.64, "r43": -0.65}, "ions_parts_pm_per_V": {"r33": 0.03, "r53": 0.11, "r31": -0.06, "r12": 0.13, "r32": -0.01, "r43": 0.04}, "refractive_indices_for_light_polarised": {"at θ = 71° from z and φ = −176° from x": 3.93, "at θ = 83° from z and φ = 92° from x": 4.109, "at θ = 21° from z and φ = −17° from x": 4.221}}, "structure": {"cell": {"a": 5.125, "b": 5.528, "c": 7.534, "alpha": 95.21, "beta": 93.19, "gamma": 109.65}, "sites": [["Rh", "1a", 0, 0, 0], ["Rh", "1a", 0.1243, 0.2476, 0.3936], ["Si", "1a", 0.1931, 0.7245, 0.8249], ["Si", "1a", 0.3357, 0.997, 0.2256], ["Si", "1a", 0.4802, 0.2779, 0.6365], ["Si", "1a", 0.6973, 0.6106, 0.083], ["Si", "1a", 0.778, 0.2464, 0.1697], ["Si", "1a", 0.8144, 0.8725, 0.4949], ["P", "1a", 0.3173, 0.3875, 0.8951], ["P", "1a", 0.4303, 0.6513, 0.3089], ["P", "1a", 0.6288, 0.9687, 0.7512], ["P", "1a", 0.9189, 0.523, 0.5692]], "relaxed_in": "r²SCAN", "starting_structure": "a calculated one from the Alexandria database"}, "ground_state": {"method": "r²SCAN", "program": "dft", "energy_above_hull_meV_per_atom": 75, "magnetic_order": "none"}, "notes_on_the_results": {"notes": ["The electrons' response keeps r²SCAN's own gap, which is about 0.7 eV on its k-mesh, though a mesh can miss the band edges. The cell is clamped, as above its acoustic resonances, so the part that a piezoelectric strain adds is left out.", "The product n³r is largest for about the same light and field as r.", "The ratio of n³r to the clamped permittivity along the field is largest for about the same light and field as r.", "The remaining notes are on the crystal's structure and ground state.", "At its size, the gap in r²SCAN is typically 20 to 40% too narrow, by our tests, and can be under half the real one."]}, "run_times": {"this_property": ["r²SCAN DFPT Raman tensors and χ⁽²⁾ with their ground state (12 atoms, 60 k-points, 384-point k-mesh for the density and further k-points of its own for the field's response): 64 min on 16 vCPUs (Intel Xeon).", "r²SCAN DFPT Γ-point phonons, permittivity and Born charges with their ground state (12 atoms, 120 k-points, 432-point k-mesh for the density and further k-points of its own for the field's response): 4.7 min on 16 vCPUs (Intel Xeon).", "Together these used 18 vCPU-hours."]}}